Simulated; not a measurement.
{"series": "Ta(CH3)3Cl2* → Ta(CH3)2Cl2* + CH3* on TaSi₂(10-12)", "what_changes": "the layer that covers the face", "about": "These values are gathered from the members' own records, and the series may have further members that aren't given here. A pair of members is compared in the methods that have both. The methods disagree on it if two put it in opposite orders, each by more than any stated margin, and it's otherwise too close to tell if one is within that margin. Signs are counted likewise. A percentage is null where the mean size is within the margin. Agreement between methods doesn't show that they're right.", "quantities": [{"quantity": "the top above the free molecule, in eV", "methods_and_checks": ["Plane-wave PAW DFT. rev-vdW-DF2 made the structures and vibrations, from starts that learned potentials proposed, and r²SCAN+rVV10, optB88-vdW and RPBE are single points on those structures. optB88-vdW is close kin to rev-vdW-DF2, so their agreement shows little. RPBE has no dispersion, so it binds large fragments too weakly, to the slab and to each other. A star marks what is adsorbed. Energies are electronic, with no zero-point energy unless they say so. PET-MAD ran with D3 dispersion. A covered cell keeps its whole layer, and no barrier to getting through that is counted. Against 15 barriers of small molecules on Ru, Rh, Ir and NiAl, derived from measurements (three are those of functionals that match molecular beams, one of them RPBE), the mean absolute error was 0.41 eV (46% of the mean size) in rev-vdW-DF2, 0.50 (55%) in r²SCAN+rVV10, 0.35 (39%) in optB88-vdW and 0.16 (18%) in RPBE. On average rev-vdW-DF2 put the 7 from the gas 0.56 eV (77%) too low, the 5 splittings on the surface 0.29 eV (31%) too low and the 3 recombinations 0.28 eV (22%) too high. In rev-vdW-DF2, 29 differences between them of over 0.2 eV (0.87 on average) were 58% off, and 86% had the right sign. So rev-vdW-DF2 missed our pass mark (0.2 eV and 25%, with differences under 50% off and 85% right in sign). RPBE met it. Trends between faces are barely tested. No measured case had a halogen, a precursor or a large ligand, or was on Mo or a silicide. That check is of clean faces. Among spectators only two values were checked, water's binding among O on Ru and CO's barrier to burning among O on Rh (with 0.44 of a layer, against the measured 0.5), and the mean absolute error was 0.18 eV (20% of the mean size) in rev-vdW-DF2, 0.33 (37%) in r²SCAN+rVV10, 0.18 (21%) in optB88-vdW and 0.27 (30%) in RPBE. These are too few for a pass."], "members": [{"member": "none", "rev-vdW-DF2": -0.95, "r²SCAN+rVV10": -0.94, "optB88-vdW": -0.8, "RPBE": 1.19}, {"member": "N(CH3)2*, 6 in the cell, or 3.9 a nm²", "note": "Its own record lists doubts. ", "rev-vdW-DF2": 1.73, "r²SCAN+rVV10": 1.65, "optB88-vdW": 1.83, "RPBE": 5.11}, {"member": "CH3*, 10 in the cell, or 6.5 a nm²", "note": "Its own record lists doubts. ", "rev-vdW-DF2": 0.83, "r²SCAN+rVV10": 0.76, "optB88-vdW": 0.84, "RPBE": 4.03}, {"member": "I*, 10 in the cell, or 6.5 a nm²", "note": "On the lowest proposed path DFT couldn't converge this step's saddle, so the barrier is only an estimate, which may be too high or too low. Its own record lists doubts. ", "rev-vdW-DF2": 1.34, "r²SCAN+rVV10": 1.28, "optB88-vdW": 1.27, "RPBE": 3.09}, {"member": "Cl*, 12 in the cell, or 7.9 a nm²", "note": "The reactants are still whole on both sides of this saddle, so it only changes how they're bound. Its own record lists doubts. ", "r²SCAN+rVV10": 0.58, "optB88-vdW": 0.31, "RPBE": 1.75}, {"member": "Si*, 18 in the cell, or 11.8 a nm²", "note": "On the lowest proposed path DFT found no saddle, and its start relaxed straight to the products. Its own record lists doubts.", "rev-vdW-DF2": -0.73, "r²SCAN+rVV10": -1.08, "optB88-vdW": -0.72, "RPBE": 0.71}, {"member": "H*, 21 in the cell, or 13.8 a nm²", "note": "Its own record lists doubts.", "rev-vdW-DF2": 0.34, "r²SCAN+rVV10": 0.34, "optB88-vdW": 0.27, "RPBE": 1.73}, {"member": "Ta*, 27 in the cell, or 17.7 a nm²", "note": "The saddle's mode hardly changes the reacting Ta–C distance, so it's mainly another motion, such as a turn, a slide or an approach to the slab. Its own record lists doubts. ", "rev-vdW-DF2": -4.76, "r²SCAN+rVV10": -5.39, "optB88-vdW": -4.61, "RPBE": -2.98}]}]}